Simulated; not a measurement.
{"formula": "SrHfN2", "space_group": "P4/nmm", "property": "Bader charges", "method": {"name": "r²SCAN, with Bader's analysis of the density", "program": "our DFT code", "known_error": "In our tests on over 100 crystals, our DFT code's and VASP's mean charges of an element differed by 0.01 e in the median, and by about 0.3 e at most, in perchlorates, where our DFT code's match a calculation with all the electrons."}, "notes": ["A Bader charge is not an oxidation state: in a salt it's usually smaller, and in an alloy it also counts how the atoms share the space.", "Our own script averages the atoms' charges, and gives any maximum of the density on a bond between two like atoms of a non-metal or metalloid to those atoms.", "The values leave out spin–orbit coupling.", "The remaining notes are on the crystal's structure and ground state.", "The gap in r²SCAN is typically 20 to 30% too narrow, by our tests."], "caution": "The crystal's structure or ground state is in some doubt; see the notes after the results.", "values": {"mean_charges_e": {"Sr": 1.48, "Hf": 2.27, "N": -1.88}, "mean_basin_volumes_Å3": {"Sr": 18.8, "Hf": 11.7, "N": 18.1}}, "structure": {"origin_choice": 2, "cell": {"a": 4.027, "c": 8.218}, "sites": [["Sr", "2c", 0.25, 0.25, 0.3574], ["Hf", "2c", 0.25, 0.25, 0.9072], ["N", "2a", 0.75, 0.25, 0], ["N", "2c", 0.25, 0.25, 0.6651]], "relaxed_in": "r²SCAN", "starting_structure": "a calculated one from the Open Quantum Materials Database"}, "ground_state": {"method": "r²SCAN", "program": "our DFT code", "energy_above_hull_meV_per_atom": 0, "magnetic_order": "none"}, "notes_on_the_results": {"notes": ["The remaining notes are on the crystal's structure and ground state.", "Only estimates put some other structures of this formula higher, so one may still be lower. They rest partly on stored DFT results in our DFT code's r²SCAN+rVV10, shifted by a fit to the scale of our DFT code's r²SCAN, and partly on a structure that a learned potential relaxed, and DFT didn't."]}, "run_times": {"this_property": ["Our DFT code, r²SCAN single point with Bader charges (8 atoms, 294 k-points): 10 s on 4 vCPUs (AMD EPYC)."]}}